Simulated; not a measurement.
{"step": "Al(CH3)3* + MoF5* → Al(CH3)3F* + MoF4*", "face": "Mo(110)", "about": "Part of a network of reactions for the thermal atomic layer deposition of Mo on itself. The slab was cut from the crystal at rev-vdW-DF2's lattice (a = 3.149 Å), and is 6.7 Å thick, with its lowest 50% of atoms held. In rev-vdW-DF2's tests of this slab with Cl, CO and an adatom, a finer k-mesh than the energies' moved an energy of adsorption by up to 0.03 eV (1.5%), a wider cell (where the site was the same) by 0.02 eV (0.8%), and more held layers by 0.02 eV (0.9%), where the percentages are of those energies' mean size. ", "method": "Plane-wave PAW DFT in our DFT code. rev-vdW-DF2 made the structures and vibrations, from starts that learned potentials proposed, and r²SCAN+rVV10, optB88-vdW and RPBE are single points on those structures. optB88-vdW is close kin to rev-vdW-DF2, so their agreement shows little, and RPBE has no dispersion, so it binds large fragments too weakly. A star marks what is adsorbed. Each fragment is alone in its cell on a clean face, where a film that grows is crowded and rough. Energies are electronic, with no zero-point energy unless they say so. The slab is Mo100, with its lowest 50 atoms held, in a cell of 1.75 nm² by 25 Å, with a dipole correction. Its k-mesh is 2×2 shifted for structures and 3×3 for energies, which are extrapolated from a Gaussian smearing of 0.2 eV. Each energy had a search for lower electronic states. rev-vdW-DF2's also tested for a magnet, and the other methods have spin only where it found one. Wavenumbers are with the slab held still, so by the reduced mass the stretch of a bond to one of its atoms is too low, by up to about half where that atom is much the lighter. Reactants and products are each at their lowest found, and apart, from runs that aren't among those timed here. For a metal complex that any cycle doses, a whole silane, H2, O2, O3 and N2O, that is only among the forms in which it lands from the gas. Atoms count as bonded within 1.22 times the sum of their covalent radii plus 0.1 Å, and hollows of different stacking aren't told apart.", "search": "The learned potential PET-MAD began 36 scans and 80 guesses with the bonds half made, and refined the lowest, which it also tried at 24 other places. Another learned potential climbed from 32 copies of the lowest tops. DFT tried 2 of the lowest paths, and a lower one may exist. Moves between sites and conformers are taken to be faster than the step. One calculator jumped between all these structures, which is the likely cause of any warning on its trajectory's energy.", "known_errors": ["Against 15 barriers of small molecules on Ru, Rh, Ir and NiAl, derived from measurements (three are those of functionals that match molecular beams, one of them RPBE), the mean absolute error was 0.41 eV (46% of the mean size) in rev-vdW-DF2, 0.50 (55%) in r²SCAN+rVV10, 0.35 (39%) in optB88-vdW and 0.16 (18%) in RPBE. On average rev-vdW-DF2 put the 7 from the gas 0.56 eV (77%) too low, the 5 splittings on the surface 0.29 eV (31%) too low and the 3 recombinations 0.28 eV (22%) too high. In rev-vdW-DF2, 29 differences between them of over 0.2 eV (0.87 on average) were 58% off, and 86% had the right sign. So rev-vdW-DF2 missed our pass mark (0.2 eV and 25%, with differences under 50% off and 85% right in sign). RPBE met it. Trends between faces are barely tested. No measured case had a halogen, a precursor or a large ligand, or was on Mo or a silicide.", "In all 26 whole reactions that were checked against tabulated enthalpies (of metal halides, carbonyls and RuO₄), all four methods put the way from the gaseous precursor to the film too far uphill, by a mean 1.6 to 1.9 eV a molecule (47% to 57% of the mean size). Their spread doesn't show this error, and how it's shared among the steps is unknown.", "A random 162 steps were searched again on PET-MAD alone, about three times as hard and from another seed. In rev-vdW-DF2 its top was over 0.1 eV lower (about 14% of a typical barrier) in 24, and that much higher in 11. Only 10 of the lower ones were converged saddles that lead to the products, and those were at most 0.5 eV lower.", "As a test of the program alone, VASP made r²SCAN+rVV10 single points on the same structures for 1099 steps of smaller fragments without spin. Its barriers differed from our DFT code's by a mean 0.004 eV (0.6% of their mean size), and by at most 0.03."], "outcome": "On the lowest proposed path DFT couldn't converge this step's saddle, so the barrier is only an estimate, which may be too high or too low. The top is no stationary point: DFT relaxed it with its reacting coordinates held where PET-MAD's path was highest, and with springs on any other bond within the adsorbate that was about to part. ", "reaction_energy_eV": {"rev-vdW-DF2": -0.47, "r²SCAN+rVV10": -0.37, "optB88-vdW": -0.54, "RPBE": -0.47, "range": "0.17 eV, 37% of their mean size (0.17 eV without RPBE)", "signs": "agree"}, "in_rev-vdW-DF2": {"apart": {"Al(CH3)3*": "Al to 3 Mo; C to 1 Mo (×3)", "MoF5*": "Mo to 4 Mo; F to 1 Mo (×4)", "Al(CH3)3F*": "Al to 3 Mo; C to 1 Mo (×2); H to 1 Mo (×2); F to 1 Mo", "MoF4*": "Mo to 4 Mo; F to 1 Mo (×4)"}, "at_the_top": {"bonds_to_the_slab_Å": {"Al1–Mo(s)": [2.68, 2.79, 2.88, 3.27], "C2–Mo(s)": [2.31, 2.58], "H5–Mo(s)": [2.06], "C10–Mo(s)": [2.51], "H12–Mo(s)": [2.16], "Mo14–Mo(s)": [2.49, 2.62, 3.0], "F15–Mo(s)": [2.17, 2.28], "F16–Mo(s)": [2.29], "F18–Mo(s)": [2.26], "F19–Mo(s)": [2.16]}, "own_bonds_Å": {"Al1–C2": 2.42, "C2–H5": 1.16, "Al1–C6": 1.97, "Al1–C10": 2.06, "Mo14–F15": 2.32, "Mo14–F16": 2.03, "Mo14–F17": 1.9, "Mo14–F18": 1.98, "Mo14–F19": 2.24}, "bader_charge_e": -1.92, "bader_charges_e": {"Al1": 1.78, "C2": -0.57, "C6": -0.71, "C10": -0.71, "Mo14": 1.61, "F15": -0.71, "F16": -0.69, "F17": -0.6, "F18": -0.68, "F19": -0.72}, "work_function_eV": {"clean": 4.84, "with_it": 4.88}, "d_band_centre_of_the_bonded_atoms_when_clean_eV": -0.2, "largest_move_of_a_slab_atom_Å": 0.16, "wavenumbers_cm-1": "56i 40 44 84 85 91 105 114 115 133 147 157 161 174 185 191 199 210 220 227 230 246 250 261 288 355 366 373 438 479 488 571 596 605 611 627 651 684 727 1167 1208 1283 1292 1306 1383 1393 1401 1419 2382 2636 2882 2924 2938 2939 3003 3005 3016"}}, "notes": ["Whatever has over nine atoms other than H is in a wider cell than the rest. Each energy is taken against its own cell's clean slab.", "Past the top further bonds part, to give Al(CH3)2F* + MoF4* + CH3*, so the path doesn't end at the equation's products, and any backward rate follows only from detailed balance."], "run_times": ["a search for a fragment's poses with the learned potential PET-MAD (113 atoms): 751 s on 16 vCPUs (AMD EPYC).", "a search for a step's saddles with the learned potential PET-MAD (119 atoms): 5,018 s on 16 vCPUs (AMD EPYC).", "rev-vdW-DF2 search for a saddle and its ends in our DFT code, with the learned potential PET-MAD choosing the steps (119 atoms): 33,088 s on 16 vCPUs (Intel Xeon).", "rev-vdW-DF2 relaxation of a slab in our DFT code (100 atoms): 112 s on 16 vCPUs (AMD EPYC).", "rev-vdW-DF2 single point on a slab in our DFT code, with a search for lower electronic states, 2 runs (100 atoms): 64 to 610 s each on 16 vCPUs (AMD EPYC).", "r²SCAN+rVV10 single point on a slab in our DFT code, with a search for lower electronic states, 2 runs (100 to 119 atoms): 253 to 380 s each on 16 vCPUs (AMD EPYC).", "optB88-vdW single point on a slab in our DFT code, with a search for lower electronic states, 2 runs (100 to 119 atoms): 78 to 384 s each on 16 vCPUs (AMD EPYC, Intel Xeon).", "RPBE single point on a slab in our DFT code, with a search for lower electronic states, 2 runs (100 to 119 atoms): 63 to 176 s each on 16 vCPUs (AMD EPYC).", "searches for saddles and their ends with a learned potential, and not DFT (119 atoms): 67 s on one shared H100.", "a run of our DFT code that needed more memory (119 atoms): 402 s on 16 vCPUs (AMD EPYC).", "rev-vdW-DF2 single point on a slab in our DFT code, with a search for lower electronic states (119 atoms): 437 s on 32 vCPUs (AMD EPYC).", "rev-vdW-DF2 force constants of an adsorbate by finite differences in our DFT code, 4 runs (119 atoms): 1,050 to 8,300 s each on 16 vCPUs (AMD EPYC, Intel Xeon)."]}